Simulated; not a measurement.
{"formula": "CuPSe3", "space_group": "P4_2/mnm", "property": "relaxed structure and formation energy", "method": {"name": "r²SCAN", "program": "dft", "known_error": "On compounds other than oxides and halides in our tests, it missed measured formation enthalpies by 0.06 eV per atom and volumes by 1.6% on average. Its competing phases and elements may have used any of our builds. Put on one zero, their energies agreed within 0.13 meV per atom in nine of ten, but about one magnetic run in fifty ended in another state."}, "notes": ["A learned potential took the relaxation's first steps, and DFT finished it. No distortion of lower symmetry was looked for, except any that an order of spins or orbitals brings, so the crystal may be unstable against one.", "The hull is built from a list of measured and predicted phases of these elements, in the same method. Most of those were relaxed by a learned potential and then loosely by DFT, which in a few left the potential's cell as it was.", "In our tests the cohesive energies of 22 transition metals missed by 0.4 eV per atom on average, and a compound carries its elements' errors in proportion.", "A label such as Se1 counts that element's sites, in the structure's order.", "The formation energy is relative to fcc Cu, black P (measured enthalpies usually start from red P or else from white P, which lies higher) and trigonal Se.", "Our list of phases has no other structure of this formula, so none was compared.", "r²SCAN puts Cu's and Ag's filled d levels too high, so such a compound's gap is typically 0.6 to 1.1 eV too narrow, and can close."], "structure": {"cell": {"a": 5.568, "c": 15.898}, "sites": [["Cu", "4d", 0, 0.5, 0.25], ["P", "4e", 0, 0, 0.096], ["Se", "4f", 0.2159, 0.2159, 0], ["Se", "8j", 0.2564, 0.2564, 0.3359]], "relaxed_in": "r²SCAN", "before_relaxation": {"source": "a guess, made by putting other elements into another crystal's structure, and relaxing or resizing it with learned potentials", "space_group": "P4_2/mnm", "cell": {"a": 5.572, "c": 15.849}, "sites": [["Cu", "4d", 0, 0.5, 0.25], ["P", "4e", 0, 0, 0.0952], ["Se", "4f", 0.2171, 0.2171, 0], ["Se", "8j", 0.2574, 0.2574, 0.3356]]}}, "values": {"formation_energy_eV_per_atom": -0.138, "energy_above_hull_meV_per_atom": 8, "cohesive_energy_eV_per_atom": 3.11, "band_gap_eV": 0.79, "gap_is_direct": false, "least_direct_gap_eV": 0.91, "density_g_per_cm3": 4.47, "volume_Å3_per_atom": 24.64, "magnetic_order": "none", "dimensions_of_bonding": 3, "is_polar": false, "nearest_neighbours_Å": {"P–Se": 2.2, "Cu–Se": 2.4}, "neighbours": {"Cu": "4 Se at 2.40 Å [CuSe₄ tetrahedron]", "P": "4 Se (2 at 2.20 and 2 at 2.28 Å)", "Se1": "2 P at 2.28 Å (84° apart)", "Se2": "1 P at 2.20 Å and 2 Cu at 2.40 Å"}, "shortest_distances_of_other_pairs_Å": {"Cu–Cu": 3.94}, "lowest_mixture_of_other_formulas": [{"formula": "Cu2PSe4", "space_group": "I-42m", "share_of_atoms": 0.7, "formation_energy_eV_per_atom": -0.176, "structure_is_from": "OQMD"}, {"formula": "P2Se7", "space_group": "P-1", "share_of_atoms": 0.18, "formation_energy_eV_per_atom": -0.056, "structure_is_by_analogy": true}, {"formula": "PSe", "space_group": "P2_1/c", "share_of_atoms": 0.12, "formation_energy_eV_per_atom": -0.102, "structure_is_from": "the Materials Project"}], "energy_above_that_mixture_meV_per_atom": 8}, "notes_on_the_results": {"notes": ["Through its 4 Se, Cu shares corners with 4 Cu (Cu–Se–Cu 110°) and 4 P. Through its 4 Se, P shares an edge with 1 P, and corners with 4 Cu.", "The relaxed crystal is itself among the listed phases, one built by analogy with a form of CuPS₃.", "No moments survive from a start with parallel spins.", "The band gap is indirect, from a point near k = (0.38, 0.38, 0) to a point near k = (0, 0, 0.33). The least direct gap lies at a point near k = (0.49, 0.48, 0.5). Here k is in the reciprocal axes of the conventional cell."]}, "run_times": {"relaxation_and_ground_state": ["The learned potential PET-MAD, first guess at the structure, which DFT may not use (20 atoms): 12 s on 4 vCPUs (Intel Xeon).", "r²SCAN single point, 3 runs (20 atoms): from 22 s (16 k-points, spin-polarised) to 37 s (128 k-points) on 4 vCPUs (AMD EPYC), summing to 87 s.", "r²SCAN relaxation (20 atoms, 36 k-points, 6 steps): 13 s on 16 vCPUs (AMD EPYC).", "r²SCAN single point with band energies, 3 runs (20 atoms, 50 k-points): from 12 s (bands at 17 k-points) to 16 s (bands at 41 k-points) on 16 vCPUs (AMD EPYC), summing to 40 s.", "Together these used 21 vCPU-minutes."]}}